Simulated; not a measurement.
{"formula": "Sc4MnRh5", "space_group": "P4/mmm", "property": "Bader charges", "method": {"name": "r²SCAN, with Bader's analysis of the density", "program": "our DFT code", "known_error": "In our tests on over 100 crystals, our DFT code's and VASP's mean charges of an element differed by 0.01 e in the median, and by about 0.3 e at most, in perchlorates, where our DFT code's match a calculation with all the electrons."}, "notes": ["Sites are numbered by element in the order of the structure's list, and are given only where an element's atoms differ by 0.05 e or more.", "A Bader charge is not an oxidation state: in a salt it's usually smaller, and in an alloy it also counts how the atoms share the space.", "Our own script averages the atoms' charges, and gives any maximum of the density on a bond between two like atoms of a non-metal or metalloid to those atoms.", "Electrons between the atoms, as in an electride, count as an atom's unless the density has a maximum there.", "The remaining notes are on the crystal's structure and ground state.", "r²SCAN can give a metal moments that are too large, or that the real one lacks, and can choose the wrong order."], "values": {"mean_charges_e": {"Sc": 1.57, "Mn": 0.75, "Rh": -1.41}, "charges_of_unlike_sites_e": {"Rh1": -1.55, "Rh2": -1.2, "Rh3": -1.53}, "mean_basin_volumes_Å3": {"Sc": 10.0, "Mn": 11.5, "Rh": 21.8}}, "structure": {"cell": {"a": 3.189, "c": 15.769}, "sites": [["Sc", "2g", 0, 0, 0.1915], ["Sc", "2g", 0, 0, 0.3972], ["Mn", "1a", 0, 0, 0], ["Rh", "1d", 0.5, 0.5, 0.5], ["Rh", "2h", 0.5, 0.5, 0.0944], ["Rh", "2h", 0.5, 0.5, 0.2964]], "relaxed_in": "r²SCAN", "starting_structure": "a calculated one from the Alexandria database"}, "ground_state": {"method": "r²SCAN", "program": "our DFT code", "energy_above_hull_meV_per_atom": 20, "magnetic_order": "ferromagnetic"}, "run_times": {"this_property": ["Our DFT code, r²SCAN single point with Bader charges (10 atoms, 576 k-points, spin-polarised): 23 s on 16 vCPUs (AMD EPYC)."]}}